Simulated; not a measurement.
{"formula": "Cd2NiPaO6", "space_group": "C2/m", "property": "effective masses", "method": {"name": "r²SCAN+U without spin–orbit coupling or phonons, as the bare bands' conductivity masses, averaged over each edge's carriers at 300 K", "program": "The DFT code and BoltzTraP2 26.3.1", "known_error": "We have no test on magnets or on f bands, whose masses depend strongly on the functional and the U."}, "notes": ["A carrier's mass is the harmonic mean over directions.", "The distance to the next band is the least at one k-point, among the states within 0.1 eV of the edge.", "A density-of-states mass is that of one band with both spins which would hold as many carriers.", "The moments are held in their order, which a real crystal may have lost at 300 K. Another order, even of nearly the same energy, can halve or double a heavy mass.", "These masses can depend strongly on the U, and with the same U two codes differed by a quarter in one of our tests. Real carriers in such a crystal may hop as small polarons, which are left out.", "In reality an actinide's 5f bands are much changed by spin–orbit coupling and by correlation, which are left out, so the figures for any edge that is made of them are only a rough guide.", "Coordinates of k are in the reciprocal axes of the conventional cell.", "The remaining notes are on the crystal's structure and ground state.", "Few compounds of Pa have been made, so a missing competing phase is likelier than usual.", "In our tests on oxides, the gap in r²SCAN with a U missed measured ones by 0.5 eV on average, and was about as often too wide as too narrow.", "r²SCAN+U can choose the wrong magnetic order, or give one to a crystal that really has none."], "caution": "Some of these results are doubtful; see the notes after them.", "structure": {"cell": {"a": 9.585, "b": 5.651, "c": 5.438, "beta": 121.33}, "sites": [["Cd", "4i", 0.253, 0, 0.788], ["Ni", "2a", 0, 0, 0], ["Pa", "2d", 0, 0.5, 0.5], ["O", "4i", 0.2551, 0, 0.3916], ["O", "8j", 0.0704, 0.2329, 0.8416]], "relaxed_in": "r²SCAN+U (U = 2.4 eV on Ni)", "starting_structure": "a calculated one from the Alexandria database"}, "values": {"electron_mass_mₑ": 2.0, "electron_masses_by_direction_mₑ": {"along c": 1.2, "along b": 1.8, "normal to the bc plane": 13}, "electron_density_of_states_mass_mₑ": 2.7, "effective_density_of_conduction_states_at_300_K_per_cm3": 1.1e+20, "conduction_bottom_at": "near k = (1, 0.46, −0.5)", "distance_to_the_next_conduction_band_of_its_spin_eV": 1.55, "distance_to_the_conduction_bottom_of_the_other_spin_eV": 1.35, "hole_mass_mₑ": 1.1, "hole_masses_by_direction_mₑ": {"at 5° from the normal to the bc plane": 0.5, "at 5° from c": 3.0, "along b": 3.2}, "hole_density_of_states_mass_mₑ": 1.1, "effective_density_of_valence_states_at_300_K_per_cm3": 2.7e+19, "valence_top_at": "zone-boundary point k = (1, 0, −0.5)", "distance_to_the_next_valence_band_of_its_spin_eV": 0.8, "distance_to_the_valence_top_of_the_other_spin_eV": 0.6}, "ground_state": {"method": "r²SCAN+U", "program": "dft", "energy_above_hull_meV_per_atom": 114, "magnetic_order": "ferromagnetic", "kind_of_order_is_decided_in_this_method": false}, "notes_on_the_results": {"notes": ["The gap of these bands, 0.70 eV, is well under HSE06's, 2.12, but HSE06 can overstate the gaps of such compounds, so either may be the nearer.", "The remaining notes are on the crystal's structure and ground state.", "The magnetic order is undecided, since the lowest states are too close to rank with confidence.", "The gap depends on the order: in r²SCAN+U and on the same k-points, another state, with opposed spins and no net moment, has a gap that is 0.38 eV wider."]}, "run_times": {"this_property": ["r²SCAN+U single point with band energies, 6 runs (10 atoms, 384 k-points, spin-polarised): from 37 s (bands at 129 k-points) to 76 s (bands at 320 k-points) on 16 vCPUs (Intel Xeon), summing to 5.2 min.", "BoltzTraP2, band interpolation and Boltzmann transport (10 atoms, 2 bands, 638 irreducible k-points): 8 s on 4 vCPUs (Intel Xeon).", "Together these used 83 vCPU-minutes."]}}